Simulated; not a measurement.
{"formula": "Sr2Ir3CuAs4", "space_group": "P-4m2", "property": "optical response and colour of a metal", "method": {"name": "r²SCAN", "program": "dft", "known_error": "In our tests on 21 metals, its reflectance near 633 nm missed the measured one by 4 percentage points in the median, but by 19 to 28 in copper, TiN and AuAl₂, and in an earlier test by 38 in VN."}, "notes": ["The spectrum is that of independent particles, without local fields or spin–orbit coupling. The free electrons' damping isn't calculated, but taken as 0.1 eV. The transitions between bands are smeared by 0.1 eV, and their lifetimes, which would smooth peaks and dips, are left out.", "A reflectance is a flat surface's at normal incidence, and the colour is that of its mirror reflection in daylight. They and ε are means over polarisations. The film is free-standing and has that mean ε, and the sunlight is AM1.5G. The sphere is far smaller than the wavelength, and a value for a range is a mean over photon energy.", "The lowest plasmon is taken as the first energy at which ε₁ rises through zero with an ε₂ under 2, or under 5 if that zero is sharp. The strongest peak of energy loss can lie far higher. Over 8 eV ε₁ often grazes zero, so the plasmon can be many eV wide, and another zero could have counted. Its energy hasn't been tested against measurement."], "structure": {"cell": {"a": 4.4, "c": 9.789}, "sites": [["Sr", "2g", 0, 0.5, 0.2526], ["Ir", "1a", 0, 0, 0], ["Ir", "2g", 0, 0.5, 0.6139], ["Cu", "1b", 0.5, 0.5, 0], ["As", "1c", 0.5, 0.5, 0.5], ["As", "1d", 0, 0, 0.5], ["As", "2g", 0, 0.5, 0.8694]], "relaxed_in": "r²SCAN", "starting_structure": "a calculated one from the Alexandria database"}, "values": {"unscreened_plasma_energy_of_free_electrons_eV": 4.01, "least_unscreened_plasma_energy_over_polarisations_eV": 2.42, "polarisation_of_plasmon_and_onset": "across c", "lowest_plasmon_eV": 16.41, "interband_onset_eV": null, "reflectance_percent": {"450 nm": 36, "550 nm": 42, "633 nm": 53, "650 nm": 56}, "permittivity_at_633_nm": {"ε1": -4.5, "ε2": 9.3}, "interband_ε2": {"0.5 eV": 70, "0.75 eV": 49, "1 eV": 30, "1.25 eV": 20, "1.5 eV": 17, "2 eV": 8.8, "3 eV": 7.6, "5 eV": 7.8}, "plasmonic_quality_−ε1/ε2_at_633_nm": 0.49, "colour_CIELAB": {"L*": 72, "a*": 7, "b*": 9, "C*": 12}, "sunlight_absorbed_by_an_opaque_piece_percent": 43, "daylight_through_a_10_nm_film_percent": 47, "width_of_hyperbolic_range_eV": 0.0, "absorption_of_a_small_sphere_in_water_um2_per_um3": {"400 to 700 nm": 26, "700 to 1350 nm": 6.7}, "mean_interband_ε2_from_800_to_2500_nm": 34}, "ground_state": {"method": "r²SCAN", "program": "dft", "energy_above_hull_meV_per_atom": 106, "magnetic_order": "none"}, "notes_on_the_results": {"notes": ["The free electrons' plasma energy is 4.01 eV (4.6 across c and 2.4 along c). The plasmon is given for light polarised across c, where the crystal conducts best. That polarisation's ε₁ first rises through zero at 2.25 eV, but with an ε₂ of 6.8 that is too damped to count as a plasmon. The lowest zero that is sharp, or has little loss, is the plasmon at 16.41 eV.", "Up to 8 eV, the mean ε₂ of the transitions between bands has a local peak of 9.0 at 6.6 eV. For light polarised across c, the ε₂ of the transitions between bands is already over 1 at 0.3 eV, the lowest energy that is looked at, so no onset is given. A clear window, in which it stays under 1 just above the plasmon, is looked for only where the plasmon lies under 5 eV.", "At 633 nm, by axis, ε is −3.3 + 7.5i across c and −7.0 + 13i along c. Depending on the polarisation, it reflects 49% across c and 60% along c, a contrast of 11 points.", "The absorption of a small sphere of it in water has no strong, clear peak between 0.5 and 5 eV. The sphere's plasmon needs ε₁ near −3.5 and a small ε₂.", "From 6.73 eV to 8 eV, the highest that is looked at, ε₁ is negative for one polarisation and positive for another, and that is the widest of several such stretches. But to count as hyperbolic it has to be larger in size than ε₂ in both, and no such range is 0.05 eV wide. Within that stretch it comes nearest at 7.76 eV, where ε is −2.4 + 7.1i across c and 2.2 + 6.9i along c."]}, "run_times": {"this_property": ["r²SCAN single point with independent-particle optics (10 atoms, 294 k-points, 147-point k-mesh for the optics, 159 bands, k·p interpolation between the k-points): 98 s on 4 vCPUs (AMD EPYC)."]}}